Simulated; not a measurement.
{"property": "capture of carriers at a defect's level", "host": "α-Al₂O₃", "formula": "Al2O3", "space_group": "R-3c", "defect": "C on a site of Al next to Zr on a site of Al", "symbol": "C_Al–Zr_Al", "level": "(0/-1)", "method": "Every value is calculated by DFT, and not measured, in our plane-wave PAW DFT code. Each is under its method's name: the screened hybrid HSE06; DD-r²SCAN, which is r²SCAN with a share of 1/ε∞ = 0.322 of unscreened exact exchange; the middle-range hybrid HISS; or plain r²SCAN, whose gap is too narrow. The cell has 190 sites, on r²SCAN's lattice, with one mean-value k-point and smooth cutoffs centred on 510 eV (HSE06 and HISS) and 540 eV (DD-r²SCAN and r²SCAN). Each charge's start came from a search of many sites, shapes and spins in r²SCAN and HSE06, on an earlier build. HSE06 relaxed those starts. To find two states that a downhill path joins, one charge's structure is then given the other charge and relaxed. Each method relaxed both states at those spins, and followed each along the line through the minima, with closed shells kept unpolarised. Lower electronic states were searched for at both minima's structures, and not at the other points. The points take a looser SCF tolerance than the default, which moved a test's energy by under 0.2 meV. Where the carrier leaves its orbital on the defect, the difference of the two curves is extended as a straight line. Levels have Kumagai and Oba's correction (Phys. Rev. B 89, 195205), and count from that method's own band edges. The ions beyond the cell are added, as a second vibration that a point charge displaces, to the relaxation energies, Huang–Rhys factors, light, barriers and cross-sections. Cross-sections follow Alkauskas, Yan and Van de Walle (Phys. Rev. B 90, 075202), on each method's anharmonic curves. All take HSE06's electron–phonon coupling with the bands within 26 meV of the edge, uncorrected for the cell's charge, and a point charge's Sommerfeld factor at HSE06's harmonic mean mass. That analysis is by our own code. There is no spin–orbit coupling, dispersion term, vibrational entropy or narrowing of the gap by vibrations.", "lab_check": {"result": "This kind missed most of the marks that were set before it was compared with measurements. Only its levels passed. The figures are HSE06's, mostly for Si, Ge and GaN, and no gate oxide or silicon nitride was checked.", "levels": "Passed in HSE06 and DD-r²SCAN, and missed in the other two. 55 of 57 were found, and missed by 0.13 eV on average (10% of the gap), and by up to 0.67. DD-r²SCAN's missed by 0.13, HISS's by 0.18 and r²SCAN's by 0.28. Differences within a host missed by 0.14 eV, which is 90% of their mean size, though those over 0.2 eV had the right sign in 93% of pairs. The only three in oxides (Ga₂O₃ and ZnO) were all about 0.4 eV too shallow (34 to 71% of their depth). HSE06's gaps of GaN and AlN are 8% too narrow, and the other hybrids' 5 to 16% too wide. Oxides' gaps may be further off.", "relaxation_energies": "Missed. 20 were too large by 0.17 eV on average (53% of the measured mean), as an offset and not a factor, and the other hybrids' were larger still. In GaN about 0.07 eV of that comes from how the measured ones are defined. Changes within a host were good to 28%, and those over 0.1 eV had the right sign in 96% of pairs. Ten phonon energies were 37% too low, largely as they leave out the ions beyond the cell.", "light": "Missed. All 16 energies were too low, by 0.45 eV on average (17%; DD-r²SCAN's missed by 12% and HISS's by 11%) and by up to 1.3 in ZnO, though changes over 0.2 eV within a host all had the right sign. Ten widths in GaN were within 11% on average, but their order was unreliable.", "cross_sections": "Missed badly. 30 of 44 got a value. The 16 that release under three times their relaxation energy were off by a median factor of 10, and by up to 10⁵. The other 14 were off by a median factor of about 6,000, and by up to 10¹⁰ or more, nearly all too low, as were all 7 at attractive centres.", "barriers": "Missed. The cross-sections' own had a value for only 11, which missed by 0.02 eV on average, or as much as their size. Of the 16 classical barriers on the curves, 8 were under 0.1 eV, and the rest were 0.12 to 2.3 eV. So a high barrier or a small cross-section here doesn't show that the real capture is slow."}, "known_error": "A random sample, of 69 levels of 25 defects, was repeated in HSE06 in a cell about twice as large, at one k-point. In gaps over 2 eV the levels moved by 0.3% of the gap on average, the relaxation energies by 1.5% of their mean and the barriers by 5% of theirs. In narrower gaps those were 1.3%, 7% and 27%, the last mostly in a few cases. Cross-sections typically moved under twofold, but at worst by over 10⁵ (in Ge). By the later, fuller set of those repeats, about one in nine distances between the minima, and one in seven Huang–Rhys factors, moved by 10% or more. Searching 26 crossings in all coordinates changed their barriers by about 20% of their mean, and lowered 5 by over 0.1 eV. In a small cell, VASP's HSE06 repeated 172 sums of the two relaxation energies to 0.3% of their mean in the wider gaps, and to 0.5% in the narrower. In one more it ended in another electronic state, and was 55% higher. A barrier that rests on an extended curve is rough. Searching 61 defects again, with three times the random moves, found a lower state at 7 of their 183 stable charges (4%).", "definitions": "Q is the mass-weighted distance along the straight line from the higher charge's minimum (x = 0) to the lower's (x = 1). A charge's relaxation energy is its energy at the other's structure above its own minimum. Its phonon energy is from the cell's curvature along Q about that minimum, and its Huang–Rhys factor counts the phonons in its relaxation. A barrier on the curves is the least classical energy at which the two states meet, with the carrier at its band's edge. Tunnelling or a crossing off the line can make a real activation energy far lower, and a repulsive centre's field adds to it. Marcus's is (released − λ)²/4λ, for the mean relaxation energy λ, where the two are within twofold. A capture is inverted if it releases more than the final charge's relaxation energy. Light's energies are vertical ones, between the level and that band's edge. They're given where they lie in the gap and both charges keep the carrier on the defect, and don't show that it glows. A width is at half height, for a Gaussian. It takes one vibration along the line for all those in the cell, and so is narrower than they would give wherever soft and stiff ones both take part. A cross-section is for direct capture by many phonons alone, into one final structure, and is the coefficient over √(3kT/m), with the density-of-states mass. It leaves out capture through excited or hydrogen-like states, other vibrations, Auger capture and light, so a real one can be far larger. The carrier is taken to be in its band, though many oxides trap holes by themselves. A host's atom between the sites, with an empty site beside it, has sometimes just swung aside by about 1 Å, with its bonds whole. A small v is a vacancy.", "notes_with_values_in_HSE06_unless_they_name_another_method": ["Some of these results are doubtful; see the notes after them."], "band_gap_eV": {"HSE06": 8.11, "DD-r²SCAN": 10.15, "HISS": 9.45, "r²SCAN": 7.15}, "level_above_valence_band_eV": {"HSE06": 6.84, "DD-r²SCAN": 7.87, "HISS": 7.47, "r²SCAN": 6.08}, "distance_between_the_minima_u½Å": {"HSE06": 0.94, "DD-r²SCAN": 0.96, "HISS": 0.96, "r²SCAN": 0.94}, "longest_move_of_an_atom_Å": {"HSE06": 0.08, "DD-r²SCAN": 0.08, "HISS": 0.08, "r²SCAN": 0.08}, "part_of_each_relaxation_energy_from_ions_beyond_the_cell_eV": 0.39, "states": [{"charge": 0, "net_spin_μB": 0, "structure_in_HSE06": "One C lies between the sites, with 3 O at 1.46 Å and 1 Zr at 2.25 Å. One Zr lies on a 6-fold site of Al, with 6 O at 2.01 to 2.18 Å and 1 C at 2.25 Å. A 6-fold site of Al is empty, 1.40 Å from the C and 3.65 Å from the Zr. Those two atoms are 2.25 Å apart.", "relaxation_energy_eV": {"HSE06": 1.05, "DD-r²SCAN": 1.1, "HISS": 1.1, "r²SCAN": 1.04}, "phonon_energy_meV": {"HSE06": 79, "DD-r²SCAN": 81, "HISS": 81, "r²SCAN": 79}, "Huang_Rhys_factor": {"HSE06": 12.0, "DD-r²SCAN": 12.0, "HISS": 12.0, "r²SCAN": 12.0}}, {"charge": -1, "net_spin_μB": 1, "structure_in_HSE06": "One C lies between the sites, with 3 O at 1.48 Å and 1 Zr at 2.26 Å. One Zr lies on a 6-fold site of Al, with 6 O at 2.07 to 2.22 Å and 1 C at 2.26 Å. A 6-fold site of Al is empty, 1.40 Å from the C and 3.66 Å from the Zr. Those two atoms are 2.26 Å apart.", "relaxation_energy_eV": {"HSE06": 1.05, "DD-r²SCAN": 1.1, "HISS": 1.1, "r²SCAN": 1.03}, "phonon_energy_meV": {"HSE06": 78, "DD-r²SCAN": 79, "HISS": 80, "r²SCAN": 78}, "Huang_Rhys_factor": {"HSE06": 12.0, "DD-r²SCAN": 13.0, "HISS": 13.0, "r²SCAN": 12.0}}], "electron_capture": {"reaction": "C_Al–Zr_Al(0) + e⁻ → C_Al–Zr_Al(-1)", "centre": "neutral", "energy_released_eV": {"HSE06": 1.27, "DD-r²SCAN": 2.28, "HISS": 1.98, "r²SCAN": 1.07}, "barrier_rests_on_an_extended_curve_in": "DD-r²SCAN", "barrier_on_the_curves_eV": {"HSE06": 0.01, "r²SCAN": 0.0}, "Marcus's_barrier_eV": {"HSE06": 0.01, "DD-r²SCAN": 0.32, "HISS": 0.18, "r²SCAN": 0.0}, "emitted_light_eV": {"HSE06": 0.22, "DD-r²SCAN": 1.18, "HISS": 0.88}, "its_width_at_0_K_eV": {"DD-r²SCAN": 0.74}, "absorbed_light_that_frees_the_carrier_eV": {"HSE06": 2.32, "DD-r²SCAN": 3.38, "HISS": 3.07, "r²SCAN": 2.11}, "doubts_on_the_cross_section": "The coupling along the line is very weak, as it is where symmetry forbids it, so other vibrations, or a band just past the edge, may carry the capture.", "direct_multiphonon_cross_section_at_300_K_cm²": {"HSE06": 4.4e-18, "DD-r²SCAN": 4.9e-20, "HISS": 3.7e-19, "r²SCAN": 5.1e-18}, "its_range_among_the_hybrids_in_decades": 2.0, "in_HSE06": {"coupling_eV_per_u½Å": 0.0024, "coupling_taken_at": "C_Al–Zr_Al(-1)", "Sommerfeld_factor_at_300_K": 1.0, "coefficient_at_300_K_cm³_per_s": 8.4e-11, "cross_section_cm²": {"150 K": 6.3e-18, "450 K": 3.6e-18}, "its_activation_energy_near_300_K_eV": -0.01}}, "hole_capture": {"reaction": "C_Al–Zr_Al(-1) + h⁺ → C_Al–Zr_Al(0)", "centre": "attractive", "energy_released_eV": {"HSE06": 6.84, "DD-r²SCAN": 7.87, "HISS": 7.47, "r²SCAN": 6.08}, "barrier_on_the_curves_eV": {"HSE06": "over 2.5", "DD-r²SCAN": "over 2.5", "HISS": "over 2.5", "r²SCAN": "over 2.5"}, "Marcus's_barrier_eV": {"HSE06": "over 2.5", "DD-r²SCAN": "over 2.5", "HISS": "over 2.5", "r²SCAN": "over 2.5"}, "emitted_light_eV": {"HSE06": 5.79, "DD-r²SCAN": 6.77, "HISS": 6.37, "r²SCAN": 5.04}, "its_width_at_0_K_eV": {"HSE06": 0.72, "DD-r²SCAN": 0.74, "HISS": 0.74, "r²SCAN": 0.71}, "absorbed_light_that_frees_the_carrier_eV": {"HSE06": 7.89, "DD-r²SCAN": 8.97, "HISS": 8.57, "r²SCAN": 7.12}, "doubts_on_the_cross_section": "In HSE06 the capture releases over three times its relaxation energy, where one vibration gives far too little, and other routes usually take over. The coupling is that of one of several orbitals of nearly the same energy, so the carrier's own may differ. An attractive centre often captures much faster through its hydrogen-like states.", "direct_multiphonon_cross_section_at_300_K_cm²": {"HSE06": "under 1e-24", "DD-r²SCAN": "under 1e-24", "HISS": "under 1e-24", "r²SCAN": "under 1e-24"}, "in_HSE06": {"coupling_eV_per_u½Å": 0.0055, "coupling_taken_at": "C_Al–Zr_Al(0)", "Sommerfeld_factor_at_300_K": 15.0}}, "agreement_between_methods": {"the_level_lies": {"in the gap's upper half": "HSE06, DD-r²SCAN, HISS and r²SCAN"}, "the_lower_barrier_on_the_curves_is": {"the electron's": "HSE06, DD-r²SCAN, HISS and r²SCAN"}, "the_electron's_capture_is": {"inverted": "HSE06, DD-r²SCAN, HISS and r²SCAN"}, "the_hole's_capture_is": {"inverted": "HSE06, DD-r²SCAN, HISS and r²SCAN"}, "range_of_λ_among_the_hybrids_as_percent_of_its_mean": 5}, "atoms_in_HSE06": {"orbital_that_takes_the_carrier": "By Löwdin's projections at x = 0.5 and one k-point, which can make like atoms differ, it has 82% on Zr1 (mostly d), and 0% on the half of the atoms that is furthest from the defect.", "bonds_and_near_distances_that_change_most_Å_from_0_to_-1": ["O6–Zr1 2.013 → 2.103", "O5–Zr1 2.013 → 2.078", "Al3–O4 1.917 → 1.859", "O4–Zr1 2.013 → 2.071", "Al1–O3 2.190 → 2.133", "Al2–O5 1.917 → 1.861"], "columns": "atom | place at x = 0, in Å from the defect's middle | move to x = 1, in Å | moments at x = 0 and 1, in μB | Bader charges likewise", "nearest_atoms": ["C1 | 0.00 0.00 -0.28 | -0.01 0.00 0.00 | 0.00 0.01 | 1.03 0.96", "Zr1 | 0.00 0.00 1.97 | 0.00 -0.03 0.01 | 0.00 0.67 | 2.57 2.08", "O1 | -1.39 -0.06 -0.71 | -0.02 -0.01 -0.03 | 0.00 0.01 | -1.42 -1.42", "O2 | 0.75 -1.18 -0.71 | 0.01 0.00 -0.02 | 0.00 0.00 | -1.42 -1.42", "O3 | 0.64 1.24 -0.71 | -0.01 0.01 -0.03 | 0.00 0.01 | -1.42 -1.42", "O4 | -0.88 -1.71 1.37 | -0.01 -0.07 -0.03 | 0.00 0.04 | -1.61 -1.66", "O5 | 1.92 0.09 1.37 | 0.05 0.02 -0.04 | 0.00 0.03 | -1.61 -1.66", "O6 | -1.04 1.62 1.37 | -0.05 0.04 -0.01 | 0.00 0.04 | -1.61 -1.67", "O7 | -0.78 1.33 -3.13 | 0.00 0.00 -0.01 | 0.00 0.00 | -1.71 -1.71", "O8 | -0.76 -1.34 -3.13 | 0.00 0.00 -0.01 | 0.00 0.00 | -1.71 -1.71", "O9 | 1.54 0.01 -3.13 | 0.00 0.00 -0.01 | 0.00 0.00 | -1.70 -1.71", "O10 | -1.52 0.04 3.53 | -0.02 0.01 0.03 | 0.00 0.01 | -1.65 -1.67", "O11 | 0.73 -1.33 3.53 | 0.01 -0.03 0.05 | 0.00 0.02 | -1.65 -1.67", "O12 | 0.79 1.29 3.53 | 0.00 0.02 0.03 | 0.00 0.01 | -1.65 -1.67", "Al1 | -0.06 2.64 -2.23 | 0.00 -0.02 0.02 | 0.00 0.00 | 2.59 2.59", "Al2 | 2.46 1.35 0.03 | -0.01 -0.01 0.00 | 0.00 0.01 | 2.59 2.58", "Al3 | -0.05 -2.80 0.03 | -0.01 0.00 0.00 | 0.00 0.00 | 2.59 2.58"]}, "curves_in_HSE06": {"columns": "x | Q in u½Å | the cell's energy in eV above its own minimum, of C_Al–Zr_Al(0) | of C_Al–Zr_Al(-1). Brackets mark a point that the curve leaves out, as one charge's electrons are changing their state there or before it, and a dash one that wasn't obtained.", "points": ["-1.93 | -1.82 | 2.607 | –", "-1.43 | -1.34 | 1.406 | –", "-0.94 | -0.89 | 0.606 | (2.288)", "-0.46 | -0.43 | 0.143 | 1.403", "0.00 | 0.00 | 0.000 | 0.654", "0.25 | 0.24 | 0.042 | 0.367", "0.50 | 0.47 | 0.166 | 0.162", "0.75 | 0.71 | 0.371 | 0.040", "1.00 | 0.94 | 0.656 | 0.000", "1.46 | 1.38 | 1.392 | 0.138", "1.97 | 1.85 | 2.487 | 0.597", "2.49 | 2.34 | 3.925 | 1.397", "3.03 | 2.86 | 5.779 | 2.597"]}, "host_crystal": {"primitive_cell_Å": ["-4.7596 0.0000 0.0000", "2.3798 -4.1219 0.0000", "-2.3798 1.3740 4.3321"], "supercell_matrix": [[-2, -3, -1], [0, 2, -1], [3, 0, -1]], "nearest_image_Å": 12.7, "means_over_directions_in_r²SCAN": {"optical_permittivity": 3.1, "static_permittivity": 10.1, "mean_longitudinal_optical_phonon_meV": 108}, "masses_of_one_band_and_valley_in_HSE06": {"electron": {"density_of_states": 0.38, "harmonic_mean": 0.38}, "hole": {"density_of_states": 2.1, "harmonic_mean": 0.9}}}, "notes_on_the_results": {"notes_with_values_in_HSE06_unless_they_name_another_method": ["In C_Al–Zr_Al(0), C has left its site.", "This C_Al–Zr_Al(-1) lies 0.66 eV above the lowest that was found at that charge, and so is metastable. The level between the two charges' lowest states is at 6.18 eV from the valence band's edge.", "In C_Al–Zr_Al(-1), C has left its site.", "C_Al–Zr_Al(-1) is never the lowest charge (a negative U), by at least 0.39 eV: 0 and -2 are equal at 5.79 eV from the valence band's edge."]}, "run_times": ["HSE06 relaxation and search for lower electronic states in our DFT code, 4 runs (190 atoms): 20 to 54 s each on one H100.", "HSE06 in our DFT code: both charges' relaxations, the points of both curves, and the searches for lower electronic states (190 atoms): 202 s on one H100.", "HSE06 relaxation of the perfect supercell, and band edges in the primitive cell, in our DFT code (190 atoms): 22 s on one H200.", "HSE06 electron–phonon couplings with the band edges in our DFT code (190 atoms): 117 s on one H100.", "DD-r²SCAN in our DFT code: both charges' relaxations, the points of both curves, and the searches for lower electronic states (190 atoms): 280 s on one H100.", "DD-r²SCAN relaxation of the perfect supercell, and band edges in the primitive cell, in our DFT code (190 atoms): 14 s on one H200.", "HISS in our DFT code: both charges' relaxations, the points of both curves, and the searches for lower electronic states (190 atoms): 341 s on one H100.", "HISS relaxation of the perfect supercell, and band edges in the primitive cell, in our DFT code (190 atoms): 28 s on one H200.", "r²SCAN in our DFT code: both charges' relaxations, the points of both curves, and the searches for lower electronic states (190 atoms): 740 s on 32 vCPUs (Intel Xeon 6975P-C).", "r²SCAN relaxation of the perfect supercell, and band edges in the primitive cell, in our DFT code (190 atoms): 12 s on 32 vCPUs (AMD EPYC)."]}